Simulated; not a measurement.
{"material": "Au on CdS(000-1)", "family": "semiconductors under one contact", "design": {"semiconductor": "CdS", "face": "(000-1)", "contact": "Au"}, "name": "Au on CdS(000-1)", "semiconductor": "CdS", "semiconductor_face": "(000-1)", "contact": "Au", "contact_structure": "fcc", "contact_space_group": "Fm-3m", "spin": "none, so any magnetic order is left out", "terminating_element": null, "segregated_element": null, "method": "Periodic cells of alternating semiconductor and contact, each with two interfaces and its own orientation of the contact, which takes the strain. The learned potential PET-MAD chose each cell's endings and arrangement. Our DFT code then relaxed all but the semiconductor's middle in r²SCAN (PAW, 480 eV). A barrier joins r²SCAN's Fermi level to the bulk's HSE06 band edges through the electrostatic potential in that middle, with spin–orbit coupling in the valence edge. It is the named face's, and the interface energy is the mean of that face's and the opposite one's. The interface energy is against the bulk semiconductor and the strained contact, whose strain energy is the learned potential's, at the chemical potentials given, which are in the middle of any range that is left free, and against the pure element for any added atoms. That with no reservoir has each cell at the potentials that favour it least, of those that the two crystals allow. A relaxation has settled once its forces are under 0.12 eV/Å and the next step promises under 0.03 eV, or once they are under 0.35 eV/Å and two steps have gained under 0.03 eV.", "check_against_measurements": {"summary": "The calculated electron barriers were compared with 84 published values, for cleanly laid metals and a few silicides on 16 semiconductors, and their difference between two semiconductors under one contact was 0.42 eV off (root mean square), or 0.38 eV without two partly finished cases. Diamond, SiC, GaN and ZnO were then set aside, as their barriers had been 0.6 to 1.2 eV off in separate checks of changing the contact, and on the other eleven it was 0.30 eV off, against 0.58 eV for predicting none, with barriers that were 0.16 eV too low on average, and nearly 0.4 eV on ZnS, ZnTe and CdTe. The difference between two contacts on one III–V crystal was worse than predicting none, and so was that between two nitrides or other such compounds on Si or Ge. On Ge, counting a later comparison, six of the seven contacts that were calculated under 0.35 eV measure 0.49 to 0.60. The ordered alloys, InAs, GaSb, AlSb, AlP, BP, BAs, BeTe, CdSe, the polar faces of CdS, compound contacts on any of these but Si and Ge, hole barriers, interface energies and the effect of changing the face are unchecked.", "properties": {"electron barrier": {"bar": "missed, with an error in a change of 0.42 eV, against a bar of 0.40 and 1.50 for predicting no change, once two partly finished cases are counted", "least_change_taken_as_resolved": "0.45 eV"}}, "failed": {"a barrier's change between two contacts on one III–V crystal": "an error in a change of 0.22 eV, against a bar of 0.40 and 0.17 for predicting no change", "a barrier's change between two nitrides or other such compounds on Si or Ge": "an error in a change of 0.36 eV, against a bar of 0.40 and 0.26 for predicting no change"}}, "notes": ["on this polar face the barrier is rough, as the potential's slope in the semiconductor's middle is followed in a straight line to the face", "every interface is clean and at 0 K; the search lets the outer 3 to 4 Å of each crystal mix, which for a reactive metal can take up most or all of the contact, as that may be only 11 Å thick", "the search is short and can miss the lowest arrangement, and the barriers have no image lowering or band bending", "the k-mesh is shifted to leave out the zone's centre, so states at a band's very edge aren't sampled; a negative barrier means that the Fermi level lies in the band, and its size is rough", "VASP supplied the band edges' small steps from the k-mesh to the true extrema, and the spin–orbit shift", "the search could add or remove outer atoms, so the element that meets the contact needn't be the one that usually ends this face"], "caution": "Some of these results are doubtful; see the notes after them.", "electron_barrier_eV": 0.26, "hole_barrier_eV": 1.9, "hse06_band_gap_eV": 2.16, "interface_energy_J_per_m2": 0.54, "interface_energy_with_no_reservoir_J_per_m2": 0.75, "values_are": "means over the cells", "cells_without_a_result": 0, "barrier_standard_error_eV": 0.17, "barrier_standard_error_is": "from these cells' scatter", "chemical_potentials_against_the_elements_eV": {"Cd": -0.81, "S": -0.81, "Au": 0.0}, "cells": [{"contact_face": "(100)", "contact_strains_percent": [5.1, 1.1], "area_angstrom2": 90.4, "formula": "Au68Cd48S48", "electron_barrier_eV": 0.56, "hole_barrier_eV": 1.6, "interface_energy_J_per_m2": 0.79, "rough_electron_barrier_at_the_opposite_face_eV": 0.83, "k_mesh": [4, 4, 1], "largest_force_eV_per_angstrom": 0.046, "relaxation_settled": true, "thickest_mixed_layer_angstrom": 0.0, "contact_atoms": 68, "contact_atoms_over_3.6_angstrom_from_the_semiconductors": 50, "structure_from_the_learned_potential": {"lattice_angstrom": [[-4.17, 7.223, 0.0], [-8.341, -7.223, 0.0], [2.223, -3.447, 40.976]], "species": ["Au", "Au", "Au", "Au", "Au", "Au", "Au", "Au", "Au", "Au", "Au", "Au", "Au", "Au", "Au", "Au", "Au", "Au", "Au", "Au", "Cd", "Cd", "Cd", "Cd", "Cd", "Cd", "S", "S", "S", "S", "S", "S", "Cd", "Cd", "Cd", "Cd", "Cd", "Cd", "S", "S", "S", "S", "S", "S", "Cd", "Cd", "Cd", "Cd", "Cd", "Cd", "S", "S", "S", "S", "S", "S", "Cd", "Cd", "Cd", "Cd", "Cd", "Cd", "S", "S", "S", "S", "S", "S", "Cd", "Cd", "Cd", "Cd", "Cd", "Cd", "S", "S", "S", "S", "S", "S", "Cd", "Cd", "Cd", "Cd", "Cd", "Cd", "S", "S", "S", "S", "S", "S", "Cd", "Cd", "Cd", "Cd", "Cd", "Cd", "S", "S", "S", "S", "S", "S", "Cd", "Cd", "Cd", "Cd", "Cd", "Cd", "S", "S", "S", "S", "S", "S", "Au", "Au", "Au", "Au", "Au", "Au", "Au", "Au", "Au", "Au", "Au", "Au", "Au", "Au", "Au", "Au", "Au", "Au", "Au", "Au", "Au", "Au", "Au", "Au", "Au", "Au", "Au", "Au", "Au", "Au", "Au", "Au", "Au", "Au", "Au", "Au", "Au", "Au", "Au", "Au", "Au", "Au", "Au", "Au", "Au", "Au", "Au", "Au"], "cartesian_positions_angstrom": [[-4.367, 6.109, -16.679], [-2.284, 2.494, -16.679], [-9.744, -1.847, -16.672], [-6.02, 0.352, -16.649], [-7.657, -5.457, -16.667], [-3.934, -3.257, -16.648], [-5.199, 3.237, -16.651], [-3.115, -0.376, -16.648], [-8.921, 1.035, -16.642], [-6.838, -2.58, -16.642], [-3.296, 4.317, -14.746], [-1.212, 0.705, -14.745], [-7.078, 2.186, -14.713], [-10.808, -0.09, -14.72], [-4.999, -1.428, -14.712], [-8.731, -3.702, -14.719], [-7.857, -0.795, -14.666], [-5.764, -4.402, -14.664], [-4.143, 1.474, -14.632], [-6.221, 5.088, -14.631], [-4.021, -2.613, -12.413], [-6.106, 1.0, -12.41], [-10.424, 1.254, -12.286], [-8.339, -2.358, -12.286], [-4.32, 4.971, -12.256], [-2.233, 1.36, -12.255], [-6.223, -3.566, -11.437], [-10.496, -3.467, -11.434], [-8.308, 0.047, -11.438], [-8.41, -7.079, -11.434], [-4.096, -0.163, -11.41], [-6.182, 3.45, -11.41], [-10.442, -3.574, -8.871], [-8.356, -7.186, -8.871], [-8.326, -0.004, -8.871], [-6.241, -3.616, -8.871], [-6.247, 3.596, -8.856], [-4.162, -0.016, -8.857], [-8.332, -2.412, -8.058], [-10.416, 1.2, -8.058], [-4.187, 4.852, -8.053], [-2.102, 1.24, -8.054], [-4.158, -2.424, -8.044], [-6.242, 1.188, -8.044], [-10.426, 1.204, -5.5], [-4.17, -2.408, -5.5], [-8.341, -2.408, -5.5], [-6.256, 1.204, -5.5], [-4.17, 4.816, -5.5], [-2.085, 1.204, -5.5], [-8.341, 0.0, -4.666], [-6.256, 3.612, -4.666], [-6.256, -3.612, -4.666], [-4.17, 0.0, -4.666], [-2.085, 3.612, -4.666], [0.0, 0.0, -4.666], [-8.341, 0.0, -2.112], [-6.256, 3.612, -2.112], [-6.256, -3.612, -2.112], [-4.17, 0.0, -2.112], [-2.085, 3.612, -2.112], [0.0, 0.0, -2.112], [-10.426, 1.204, -1.277], [-4.17, -2.408, -1.277], [-8.341, -2.408, -1.277], [-6.256, 1.204, -1.277], [-4.17, 4.816, -1.277], [-2.085, 1.204, -1.277], [-10.426, 1.204, 1.277], [-4.17, -2.408, 1.277], [-8.341, -2.408, 1.277], [-6.256, 1.204, 1.277], [-4.17, 4.816, 1.277], [-2.085, 1.204, 1.277], [-8.341, 0.0, 2.112], [-6.256, 3.612, 2.112], [-6.256, -3.612, 2.112], [-4.17, 0.0, 2.112], [-2.085, 3.612, 2.112], [0.0, 0.0, 2.112], [-8.341, 0.0, 4.666], [-6.256, 3.612, 4.666], [-6.256, -3.612, 4.666], [-4.17, 0.0, 4.666], [-2.085, 3.612, 4.666], [0.0, 0.0, 4.666], [-10.426, 1.204, 5.5], [-4.17, -2.408, 5.5], [-8.341, -2.408, 5.5], [-6.256, 1.204, 5.5], [-4.17, 4.816, 5.5], [-2.085, 1.204, 5.5], [-2.114, 1.201, 8.046], [-10.4, 1.188, 8.044], [-8.318, -2.447, 8.048], [-4.188, 4.787, 8.047], [-6.267, 1.24, 8.054], [-4.193, -2.371, 8.057], [-4.176, 7.217, 8.788], [-2.086, 3.61, 8.863], [-8.323, -0.031, 8.868], [-6.239, -3.639, 8.906], [-4.198, 0.032, 8.919], [-6.288, 3.642, 8.915], [-4.177, 7.208, 11.306], [-2.063, 3.579, 11.404], [-8.369, 0.012, 11.4], [-6.254, -3.656, 11.464], [-4.202, 0.081, 11.479], [-6.319, 3.669, 11.474], [-4.16, 4.814, 12.216], [-10.459, 1.141, 12.244], [-2.051, 1.181, 12.244], [-8.314, -2.43, 12.283], [-6.329, 1.264, 12.288], [-4.258, -2.328, 12.29], [-1.087, 0.864, 14.448], [-3.238, 4.556, 14.468], [-10.619, 0.189, 14.464], [-8.758, -3.457, 14.477], [-6.816, 2.232, 14.479], [-4.812, -1.416, 14.484], [-7.714, -0.622, 14.559], [-6.096, 5.16, 14.593], [-7.592, -5.21, 16.352], [-2.187, 2.714, 16.361], [-3.759, -3.27, 16.372], [-2.975, -0.181, 16.375], [-5.78, 0.372, 16.372], [-6.673, -2.491, 16.368], [-8.797, 1.241, 16.379], [-5.008, 3.295, 16.397], [-4.231, 6.403, 16.426], [-9.716, -1.604, 16.422], [-1.13, 0.903, 18.395], [-5.672, -4.222, 18.339], [-8.599, -3.43, 18.367], [-3.215, 4.501, 18.367], [-6.072, 5.194, 18.396], [-4.79, -1.39, 18.35], [-7.763, -0.618, 18.391], [-10.689, 0.194, 18.384], [-3.993, 1.559, 18.349], [-6.884, 2.219, 18.356], [-2.137, 2.681, 20.354], [-6.692, -2.402, 20.355], [-9.646, -1.668, 20.352], [-4.213, 6.292, 20.359], [-2.979, -0.228, 20.364], [-5.873, 0.468, 20.345], [-8.795, 1.226, 20.356], [-7.555, -5.264, 20.354], [-5.051, 3.365, 20.347], [-3.784, -3.14, 20.344], [-3.175, 4.47, 22.33], [-7.752, -0.591, 22.337], [-10.667, 0.13, 22.331], [-1.087, 0.86, 22.332], [-4.017, 1.582, 22.334], [-6.927, 2.303, 22.339], [-5.662, -4.201, 22.34], [-8.583, -3.476, 22.334], [-6.097, 5.189, 22.33], [-4.842, -1.309, 22.344]]}, "structure_relaxed_in_r2scan": {"lattice_angstrom": [[-4.17, 7.223, 0.0], [-8.341, -7.223, 0.0], [2.212, -3.452, 40.891]], "species": ["Au", "Au", "Au", "Au", "Au", "Au", "Au", "Au", "Au", "Au", "Au", "Au", "Au", "Au", "Au", "Au", "Au", "Au", "Au", "Au", "Cd", "Cd", "Cd", "Cd", "Cd", "Cd", "S", "S", "S", "S", "S", "S", "Cd", "Cd", "Cd", "Cd", "Cd", "Cd", "S", "S", "S", "S", "S", "S", "Cd", "Cd", "Cd", "Cd", "Cd", "Cd", "S", "S", "S", "S", "S", "S", "Cd", "Cd", "Cd", "Cd", "Cd", "Cd", "S", "S", "S", "S", "S", "S", "Cd", "Cd", "Cd", "Cd", "Cd", "Cd", "S", "S", "S", "S", "S", "S", "Cd", "Cd", "Cd", "Cd", "Cd", "Cd", "S", "S", "S", "S", "S", "S", "Cd", "Cd", "Cd", "Cd", "Cd", "Cd", "S", "S", "S", "S", "S", "S", "Cd", "Cd", "Cd", "Cd", "Cd", "Cd", "S", "S", "S", "S", "S", "S", "Au", "Au", "Au", "Au", "Au", "Au", "Au", "Au", "Au", "Au", "Au", "Au", "Au", "Au", "Au", "Au", "Au", "Au", "Au", "Au", "Au", "Au", "Au", "Au", "Au", "Au", "Au", "Au", "Au", "Au", "Au", "Au", "Au", "Au", "Au", "Au", "Au", "Au", "Au", "Au", "Au", "Au", "Au", "Au", "Au", "Au", "Au", "Au"], "cartesian_positions_angstrom": [[-4.368, 6.11, -16.681], [-2.284, 2.499, -16.675], [-9.733, -1.849, -16.679], [-6.007, 0.356, -16.642], [-7.652, -5.455, -16.674], [-3.928, -3.254, -16.646], [-5.194, 3.236, -16.653], [-3.112, -0.372, -16.653], [-8.919, 1.026, -16.649], [-6.829, -2.582, -16.654], [-3.299, 4.326, -14.771], [-1.208, 0.711, -14.77], [-7.086, 2.17, -14.732], [-10.807, -0.08, -14.744], [-4.992, -1.44, -14.736], [-8.721, -3.69, -14.737], [-7.849, -0.796, -14.683], [-5.766, -4.402, -14.685], [-4.136, 1.472, -14.634], [-6.22, 5.087, -14.637], [-4.03, -2.62, -12.435], [-6.099, 0.992, -12.436], [-10.436, 1.26, -12.32], [-8.351, -2.353, -12.31], [-4.32, 4.956, -12.285], [-2.246, 1.344, -12.295], [-6.238, -3.565, -11.427], [-10.498, -3.484, -11.428], [-8.318, 0.052, -11.436], [-8.414, -7.092, -11.434], [-4.101, -0.174, -11.394], [-6.189, 3.444, -11.406], [-10.445, -3.576, -8.882], [-8.36, -7.188, -8.887], [-8.328, -0.008, -8.887], [-6.244, -3.621, -8.881], [-6.251, 3.593, -8.87], [-4.166, -0.02, -8.862], [-8.334, -2.413, -8.049], [-10.419, 1.195, -8.05], [-4.19, 4.849, -8.047], [-2.102, 1.237, -8.045], [-4.16, -2.428, -8.034], [-6.246, 1.186, -8.036], [-10.426, 1.204, -5.5], [-4.17, -2.408, -5.5], [-8.341, -2.408, -5.5], [-6.256, 1.204, -5.5], [-4.17, 4.816, -5.5], [-2.085, 1.204, -5.5], [-8.341, 0.0, -4.666], [-6.256, 3.612, -4.666], [-6.256, -3.612, -4.666], [-4.17, 0.0, -4.666], [-2.085, 3.612, -4.666], [0.0, 0.0, -4.666], [-8.341, 0.0, -2.112], [-6.256, 3.612, -2.112], [-6.256, -3.612, -2.112], [-4.17, 0.0, -2.112], [-2.085, 3.612, -2.112], [0.0, 0.0, -2.112], [-10.426, 1.204, -1.277], [-4.17, -2.408, -1.277], [-8.341, -2.408, -1.277], [-6.256, 1.204, -1.277], [-4.17, 4.816, -1.277], [-2.085, 1.204, -1.277], [-10.426, 1.204, 1.277], [-4.17, -2.408, 1.277], [-8.341, -2.408, 1.277], [-6.256, 1.204, 1.277], [-4.17, 4.816, 1.277], [-2.085, 1.204, 1.277], [-8.341, 0.0, 2.112], [-6.256, 3.612, 2.112], [-6.256, -3.612, 2.112], [-4.17, 0.0, 2.112], [-2.085, 3.612, 2.112], [0.0, 0.0, 2.112], [-8.341, 0.0, 4.666], [-6.256, 3.612, 4.666], [-6.256, -3.612, 4.666], [-4.17, 0.0, 4.666], [-2.085, 3.612, 4.666], [0.0, 0.0, 4.666], [-10.426, 1.204, 5.5], [-4.17, -2.408, 5.5], [-8.341, -2.408, 5.5], [-6.256, 1.204, 5.5], [-4.17, 4.816, 5.5], [-2.085, 1.204, 5.5], [-2.106, 1.19, 8.045], [-10.392, 1.187, 8.048], [-8.308, -2.433, 8.051], [-4.183, 4.792, 8.047], [-6.27, 1.243, 8.06], [-4.191, -2.365, 8.06], [-4.168, 7.215, 8.804], [-2.078, 3.603, 8.835], [-8.32, -0.028, 8.893], [-6.234, -3.639, 8.905], [-4.197, 0.038, 8.923], [-6.286, 3.649, 8.911], [-4.162, 7.189, 11.333], [-2.045, 3.557, 11.374], [-8.342, -0.013, 11.452], [-6.243, -3.666, 11.471], [-4.215, 0.107, 11.496], [-6.315, 3.722, 11.48], [-4.116, 4.788, 12.202], [-10.444, 1.132, 12.255], [-2.035, 1.171, 12.247], [-8.316, -2.467, 12.269], [-6.333, 1.32, 12.296], [-4.272, -2.299, 12.299], [-1.114, 0.862, 14.478], [-3.281, 4.575, 14.506], [-10.591, 0.214, 14.497], [-8.762, -3.416, 14.507], [-6.829, 2.215, 14.521], [-4.806, -1.436, 14.526], [-7.71, -0.624, 14.654], [-6.104, 5.16, 14.694], [-7.596, -5.2, 16.369], [-2.194, 2.714, 16.38], [-3.771, -3.285, 16.421], [-2.976, -0.147, 16.411], [-5.761, 0.378, 16.416], [-6.65, -2.512, 16.393], [-8.821, 1.25, 16.421], [-5.005, 3.258, 16.42], [-4.222, 6.43, 16.455], [-9.743, -1.612, 16.456], [-1.118, 0.918, 18.405], [-5.679, -4.224, 18.363], [-8.606, -3.433, 18.367], [-3.222, 4.5, 18.37], [-6.077, 5.196, 18.369], [-4.785, -1.399, 18.367], [-7.763, -0.626, 18.379], [-10.691, 0.197, 18.397], [-3.994, 1.561, 18.375], [-6.887, 2.202, 18.367], [-2.152, 2.687, 20.331], [-6.7, -2.406, 20.334], [-9.652, -1.669, 20.314], [-4.226, 6.29, 20.323], [-2.973, -0.232, 20.335], [-5.868, 0.452, 20.307], [-8.787, 1.217, 20.334], [-7.557, -5.259, 20.333], [-5.056, 3.373, 20.319], [-3.772, -3.151, 20.305], [-3.18, 4.476, 22.288], [-7.75, -0.6, 22.285], [-10.671, 0.122, 22.276], [-1.091, 0.86, 22.282], [-4.026, 1.579, 22.281], [-6.926, 2.301, 22.293], [-5.655, -4.204, 22.287], [-8.591, -3.479, 22.284], [-6.105, 5.19, 22.28], [-4.843, -1.313, 22.303]]}}, {"contact_face": "(111)", "contact_strains_percent": [-4.7, -4.7], "area_angstrom2": 60.2, "formula": "Au52Cd32S28", "electron_barrier_eV": 0.02, "hole_barrier_eV": 2.14, "interface_energy_J_per_m2": 0.4, "rough_electron_barrier_at_the_opposite_face_eV": 0.96, "k_mesh": [4, 4, 1], "largest_force_eV_per_angstrom": 0.065, "relaxation_settled": true, "thickest_mixed_layer_angstrom": 0.0, "contact_atoms": 52, "contact_atoms_over_3.6_angstrom_from_the_semiconductors": 36, "structure_from_the_learned_potential": {"lattice_angstrom": [[8.341, 0.0, 0.0], [4.17, 7.223, 0.0], [3.493, 1.303, 40.896]], "species": ["Au", "Au", "Au", "Au", "Au", "Au", "Au", "Au", "Au", "Au", "Au", "Au", "Au", "Au", "Au", "Au", "Au", "Au", "Cd", "Cd", "Cd", "Cd", "S", "S", "S", "S", "Cd", "Cd", "Cd", "Cd", "S", "S", "S", "S", "Cd", "Cd", "Cd", "Cd", "S", "S", "S", "S", "Cd", "Cd", "Cd", "Cd", "S", "S", "S", "S", "Cd", "Cd", "Cd", "Cd", "S", "S", "S", "S", "Cd", "Cd", "Cd", "Cd", "S", "S", "S", "S", "Cd", "Cd", "Cd", "Cd", "S", "S", "S", "S", "Cd", "Cd", "Cd", "Cd", "Au", "Au", "Au", "Au", "Au", "Au", "Au", "Au", "Au", "Au", "Au", "Au", "Au", "Au", "Au", "Au", "Au", "Au", "Au", "Au", "Au", "Au", "Au", "Au", "Au", "Au", "Au", "Au", "Au", "Au", "Au", "Au", "Au", "Au"], "cartesian_positions_angstrom": [[8.332, 3.93, -17.581], [1.379, 1.527, -17.591], [4.16, 1.526, -17.584], [6.944, 1.527, -17.581], [9.722, 6.341, -17.573], [6.941, 6.342, -17.571], [2.768, 3.931, -17.568], [4.161, 6.346, -17.558], [5.554, 3.931, -17.558], [4.166, 4.746, -14.982], [2.777, 2.336, -14.939], [5.554, 2.336, -14.935], [9.726, 4.746, -14.929], [6.946, 4.746, -14.922], [8.336, 7.152, -14.915], [11.115, 7.152, -14.914], [5.558, 7.152, -14.913], [8.336, 2.337, -14.873], [8.349, 4.833, -12.36], [2.094, 1.2, -12.358], [6.26, 1.203, -12.357], [4.178, 4.823, -12.174], [8.347, 7.23, -11.444], [10.413, 3.603, -11.431], [6.284, 3.605, -11.43], [8.347, 0.026, -11.421], [8.345, 7.227, -8.892], [2.082, 3.612, -8.872], [6.267, 3.612, -8.871], [0.004, 0.01, -8.861], [4.174, 4.817, -8.056], [8.344, 4.825, -8.049], [2.094, 1.206, -8.048], [6.254, 1.207, -8.049], [6.256, 1.204, -5.5], [8.341, 4.816, -5.5], [2.085, 1.204, -5.5], [4.17, 4.816, -5.5], [0.0, 0.0, -4.666], [10.426, 3.612, -4.666], [8.341, 7.223, -4.666], [6.256, 3.612, -4.666], [0.0, 0.0, -2.112], [10.426, 3.612, -2.112], [8.341, 7.223, -2.112], [6.256, 3.612, -2.112], [6.256, 1.204, -1.277], [8.341, 4.816, -1.277], [2.085, 1.204, -1.277], [4.17, 4.816, -1.277], [6.256, 1.204, 1.277], [8.341, 4.816, 1.277], [2.085, 1.204, 1.277], [4.17, 4.816, 1.277], [0.0, 0.0, 2.112], [10.426, 3.612, 2.112], [8.341, 7.223, 2.112], [6.256, 3.612, 2.112], [0.0, 0.0, 4.666], [10.426, 3.612, 4.666], [8.341, 7.223, 4.666], [6.256, 3.612, 4.666], [6.256, 1.204, 5.5], [8.341, 4.816, 5.5], [2.085, 1.204, 5.5], [4.17, 4.816, 5.5], [4.118, 4.836, 8.024], [8.386, 4.84, 8.024], [6.248, 1.143, 8.024], [2.079, 1.199, 8.056], [6.254, 3.608, 8.696], [12.502, 7.216, 8.937], [10.421, 3.61, 8.939], [8.337, 7.218, 8.94], [6.249, 3.602, 11.146], [12.29, 7.092, 11.464], [8.527, 7.098, 11.47], [10.406, 3.84, 11.47], [4.52, 4.588, 12.988], [7.966, 4.599, 12.99], [6.231, 1.618, 12.989], [8.994, 2.004, 13.061], [6.236, 6.789, 13.067], [3.466, 2.005, 13.068], [10.416, 6.014, 13.19], [7.618, 2.808, 15.486], [4.856, 2.807, 15.49], [6.238, 5.2, 15.493], [2.066, 2.809, 15.569], [0.67, 0.391, 15.568], [3.462, 0.391, 15.574], [3.459, 5.208, 15.603], [9.016, 5.209, 15.607], [6.236, 0.397, 15.606], [4.863, 6.024, 18.148], [3.472, 3.613, 18.149], [2.08, 1.208, 18.187], [10.421, 6.024, 18.176], [9.03, 3.614, 18.152], [7.642, 1.211, 18.148], [7.638, 6.024, 18.156], [6.251, 3.616, 18.078], [4.859, 1.211, 18.152], [11.818, 6.835, 20.743], [10.427, 4.428, 20.741], [9.036, 2.02, 20.736], [9.038, 6.834, 20.752], [7.646, 4.427, 20.721], [6.258, 2.022, 20.714], [6.259, 6.832, 20.743], [4.871, 4.427, 20.711], [3.48, 2.019, 20.734]]}, "structure_relaxed_in_r2scan": {"lattice_angstrom": [[8.341, 0.0, 0.0], [4.17, 7.223, 0.0], [3.431, 1.236, 40.864]], "species": ["Au", "Au", "Au", "Au", "Au", "Au", "Au", "Au", "Au", "Au", "Au", "Au", "Au", "Au", "Au", "Au", "Au", "Au", "Cd", "Cd", "Cd", "Cd", "S", "S", "S", "S", "Cd", "Cd", "Cd", "Cd", "S", "S", "S", "S", "Cd", "Cd", "Cd", "Cd", "S", "S", "S", "S", "Cd", "Cd", "Cd", "Cd", "S", "S", "S", "S", "Cd", "Cd", "Cd", "Cd", "S", "S", "S", "S", "Cd", "Cd", "Cd", "Cd", "S", "S", "S", "S", "Cd", "Cd", "Cd", "Cd", "S", "S", "S", "S", "Cd", "Cd", "Cd", "Cd", "Au", "Au", "Au", "Au", "Au", "Au", "Au", "Au", "Au", "Au", "Au", "Au", "Au", "Au", "Au", "Au", "Au", "Au", "Au", "Au", "Au", "Au", "Au", "Au", "Au", "Au", "Au", "Au", "Au", "Au", "Au", "Au", "Au", "Au"], "cartesian_positions_angstrom": [[8.34, 3.938, -17.54], [1.384, 1.54, -17.563], [4.163, 1.535, -17.574], [6.956, 1.54, -17.556], [9.726, 6.35, -17.553], [6.949, 6.355, -17.541], [2.769, 3.939, -17.572], [4.171, 6.361, -17.553], [5.565, 3.943, -17.556], [4.151, 4.736, -15.027], [2.763, 2.328, -14.929], [5.542, 2.328, -14.968], [9.714, 4.736, -14.919], [6.933, 4.739, -14.904], [8.324, 7.145, -14.907], [11.102, 7.146, -14.95], [5.546, 7.144, -14.895], [8.322, 2.328, -14.799], [8.347, 4.809, -12.374], [2.079, 1.196, -12.381], [6.275, 1.198, -12.412], [4.178, 4.813, -12.247], [8.355, 7.226, -11.454], [10.423, 3.6, -11.42], [6.277, 3.596, -11.426], [8.345, 0.009, -11.414], [8.352, 7.228, -8.912], [2.09, 3.613, -8.879], [6.272, 3.613, -8.884], [0.01, 0.01, -8.873], [4.18, 4.817, -8.044], [8.348, 4.826, -8.04], [2.1, 1.204, -8.039], [6.258, 1.206, -8.038], [6.256, 1.204, -5.5], [8.341, 4.816, -5.5], [2.085, 1.204, -5.5], [4.17, 4.816, -5.5], [0.0, 0.0, -4.666], [10.426, 3.612, -4.666], [8.341, 7.223, -4.666], [6.256, 3.612, -4.666], [0.0, 0.0, -2.112], [10.426, 3.612, -2.112], [8.341, 7.223, -2.112], [6.256, 3.612, -2.112], [6.256, 1.204, -1.277], [8.341, 4.816, -1.277], [2.085, 1.204, -1.277], [4.17, 4.816, -1.277], [6.256, 1.204, 1.277], [8.341, 4.816, 1.277], [2.085, 1.204, 1.277], [4.17, 4.816, 1.277], [0.0, 0.0, 2.112], [10.426, 3.612, 2.112], [8.341, 7.223, 2.112], [6.256, 3.612, 2.112], [0.0, 0.0, 4.666], [10.426, 3.612, 4.666], [8.341, 7.223, 4.666], [6.256, 3.612, 4.666], [6.256, 1.204, 5.5], [8.341, 4.816, 5.5], [2.085, 1.204, 5.5], [4.17, 4.816, 5.5], [4.112, 4.844, 8.03], [8.381, 4.84, 8.031], [6.25, 1.14, 8.03], [2.077, 1.2, 8.069], [6.247, 3.607, 8.687], [12.504, 7.22, 8.947], [10.42, 3.614, 8.933], [8.339, 7.219, 8.934], [6.237, 3.596, 11.141], [12.3, 7.103, 11.492], [8.53, 7.116, 11.48], [10.424, 3.834, 11.478], [4.512, 4.627, 12.958], [7.954, 4.597, 12.961], [6.259, 1.6, 12.965], [9.034, 2.026, 13.071], [6.268, 6.816, 13.074], [3.501, 2.027, 13.081], [10.405, 6.011, 13.205], [7.633, 2.811, 15.493], [4.868, 2.814, 15.51], [6.247, 5.211, 15.498], [2.086, 2.816, 15.609], [0.688, 0.401, 15.583], [3.478, 0.405, 15.61], [3.474, 5.219, 15.633], [9.034, 5.219, 15.624], [6.254, 0.405, 15.634], [4.863, 6.022, 18.153], [3.471, 3.61, 18.161], [2.077, 1.204, 18.188], [10.418, 6.02, 18.198], [9.03, 3.612, 18.139], [7.642, 1.208, 18.154], [7.64, 6.022, 18.14], [6.255, 3.615, 18.072], [4.859, 1.208, 18.166], [11.799, 6.814, 20.758], [10.406, 4.406, 20.752], [9.013, 1.999, 20.744], [9.016, 6.813, 20.765], [7.625, 4.406, 20.712], [6.239, 2.0, 20.716], [6.237, 6.808, 20.746], [4.85, 4.407, 20.705], [3.458, 1.998, 20.739]]}}, {"contact_face": "(111)", "contact_strains_percent": [4.9, 4.9], "area_angstrom2": 105.4, "formula": "Au78Cd56S56", "electron_barrier_eV": 0.56, "hole_barrier_eV": 1.6, "interface_energy_J_per_m2": 0.8, "rough_electron_barrier_at_the_opposite_face_eV": 0.82, "k_mesh": [4, 4, 1], "largest_force_eV_per_angstrom": 0.055, "relaxation_settled": true, "thickest_mixed_layer_angstrom": 0.0, "contact_atoms": 78, "contact_atoms_over_3.6_angstrom_from_the_semiconductors": 52, "structure_from_the_learned_potential": {"lattice_angstrom": [[8.341, 7.223, 0.0], [-10.426, 3.612, 0.0], [2.807, 0.931, 40.7]], "species": ["Au", "Au", "Au", "Au", "Au", "Au", "Au", "Au", "Au", "Au", "Au", "Au", "Au", "Au", "Au", "Au", "Au", "Au", "Au", "Au", "Au", "Au", "Au", "Au", "Au", "Au", "Cd", "Cd", "Cd", "Cd", "Cd", "Cd", "Cd", "S", "S", "S", "S", "S", "S", "S", "Cd", "Cd", "Cd", "Cd", "Cd", "Cd", "Cd", "S", "S", "S", "S", "S", "S", "S", "Cd", "Cd", "Cd", "Cd", "Cd", "Cd", "Cd", "S", "S", "S", "S", "S", "S", "S", "Cd", "Cd", "Cd", "Cd", "Cd", "Cd", "Cd", "S", "S", "S", "S", "S", "S", "S", "Cd", "Cd", "Cd", "Cd", "Cd", "Cd", "Cd", "S", "S", "S", "S", "S", "S", "S", "Cd", "Cd", "Cd", "Cd", "Cd", "Cd", "Cd", "S", "S", "S", "S", "S", "S", "S", "Cd", "Cd", "Cd", "Cd", "Cd", "Cd", "Cd", "S", "S", "S", "S", "S", "S", "S", "Cd", "Cd", "Cd", "Cd", "Cd", "Cd", "Cd", "S", "S", "S", "S", "S", "S", "S", "Au", "Au", "Au", "Au", "Au", "Au", "Au", "Au", "Au", "Au", "Au", "Au", "Au", "Au", "Au", "Au", "Au", "Au", "Au", "Au", "Au", "Au", "Au", "Au", "Au", "Au", "Au", "Au", "Au", "Au", "Au", "Au", "Au", "Au", "Au", "Au", "Au", "Au", "Au", "Au", "Au", "Au", "Au", "Au", "Au", "Au", "Au", "Au", "Au", "Au", "Au", "Au"], "cartesian_positions_angstrom": [[2.653, 5.927, -17.117], [5.719, 5.603, -17.115], [-6.504, 6.741, -17.109], [4.462, 8.399, -17.062], [0.871, 3.44, -17.064], [-3.458, 6.425, -17.048], [-0.454, 6.233, -17.007], [-0.803, 0.933, -17.008], [-2.152, 3.681, -17.01], [-1.668, 9.001, -16.995], [1.35, 8.686, -16.997], [-5.2, 3.897, -16.989], [-8.218, 4.224, -16.988], [4.094, 4.896, -14.847], [5.893, 7.285, -14.84], [1.115, 5.236, -14.84], [2.861, 7.626, -14.823], [-5.147, 5.758, -14.821], [-3.328, 8.201, -14.813], [2.339, 2.444, -14.812], [-3.727, 2.861, -14.719], [-2.037, 5.448, -14.712], [-0.663, 2.699, -14.714], [-0.255, 7.976, -14.691], [-9.816, 3.514, -14.679], [-6.805, 3.174, -14.671], [-4.079, 4.779, -12.447], [-2.064, 1.314, -12.399], [-0.096, 4.774, -12.398], [-8.331, 4.765, -12.329], [-2.038, 8.451, -12.33], [2.042, 8.479, -12.295], [4.176, 4.821, -12.053], [2.036, 3.598, -11.458], [4.189, 7.287, -11.453], [-4.125, 7.194, -11.451], [-0.02, 0.021, -11.447], [0.004, 7.194, -11.443], [-6.209, 3.652, -11.442], [-2.095, 3.623, -11.34], [2.081, 3.608, -8.893], [4.17, 7.239, -8.888], [-4.158, 7.226, -8.887], [-10.418, 3.618, -8.883], [-6.253, 3.615, -8.877], [-0.002, 7.232, -8.879], [-2.083, 3.617, -8.781], [4.171, 4.821, -8.073], [2.084, 8.433, -8.058], [-8.337, 4.819, -8.057], [-2.082, 8.436, -8.056], [0.015, 4.829, -8.046], [-2.08, 1.194, -8.046], [-4.181, 4.828, -8.043], [-8.341, 4.816, -5.5], [4.17, 4.816, -5.5], [-4.17, 4.816, -5.5], [-2.085, 8.427, -5.5], [-2.085, 1.204, -5.5], [0.0, 4.816, -5.5], [2.085, 8.427, -5.5], [-6.256, 3.612, -4.666], [-4.17, 7.223, -4.666], [-2.085, 3.612, -4.666], [0.0, 7.223, -4.666], [0.0, 0.0, -4.666], [2.085, 3.612, -4.666], [4.17, 7.223, -4.666], [-6.256, 3.612, -2.112], [-4.17, 7.223, -2.112], [-2.085, 3.612, -2.112], [0.0, 7.223, -2.112], [0.0, 0.0, -2.112], [2.085, 3.612, -2.112], [4.17, 7.223, -2.112], [-8.341, 4.816, -1.277], [4.17, 4.816, -1.277], [-4.17, 4.816, -1.277], [-2.085, 8.427, -1.277], [-2.085, 1.204, -1.277], [0.0, 4.816, -1.277], [2.085, 8.427, -1.277], [-8.341, 4.816, 1.277], [4.17, 4.816, 1.277], [-4.17, 4.816, 1.277], [-2.085, 8.427, 1.277], [-2.085, 1.204, 1.277], [0.0, 4.816, 1.277], [2.085, 8.427, 1.277], [-6.256, 3.612, 2.112], [-4.17, 7.223, 2.112], [-2.085, 3.612, 2.112], [0.0, 7.223, 2.112], [0.0, 0.0, 2.112], [2.085, 3.612, 2.112], [4.17, 7.223, 2.112], [-6.256, 3.612, 4.666], [-4.17, 7.223, 4.666], [-2.085, 3.612, 4.666], [0.0, 7.223, 4.666], [0.0, 0.0, 4.666], [2.085, 3.612, 4.666], [4.17, 7.223, 4.666], [-8.341, 4.816, 5.5], [4.17, 4.816, 5.5], [-4.17, 4.816, 5.5], [-2.085, 8.427, 5.5], [-2.085, 1.204, 5.5], [0.0, 4.816, 5.5], [2.085, 8.427, 5.5], [-2.091, 8.426, 8.032], [-2.116, 1.2, 8.041], [2.098, 8.45, 8.041], [-4.156, 4.791, 8.041], [0.024, 4.752, 8.055], [-8.303, 4.866, 8.056], [4.104, 4.822, 8.056], [0.008, 7.202, 8.77], [0.01, 0.019, 8.777], [-4.196, 7.223, 8.781], [-6.243, 3.619, 8.911], [4.155, 7.229, 8.915], [-2.086, 3.594, 8.913], [2.084, 3.611, 9.046], [-0.01, 7.229, 11.277], [-2.106, 10.823, 11.287], [-4.166, 7.21, 11.292], [-6.252, 3.603, 11.459], [-2.096, 3.598, 11.461], [4.16, 7.23, 11.465], [2.079, 3.607, 11.665], [-2.09, 8.422, 12.107], [2.025, 8.403, 12.293], [-8.38, 4.722, 12.291], [-0.065, 4.884, 12.292], [-2.053, 1.166, 12.307], [4.256, 4.828, 12.301], [-4.166, 4.857, 12.301], [-2.072, 8.416, 14.507], [-8.635, 3.841, 14.589], [1.083, 8.153, 14.583], [-1.331, 0.452, 14.586], [-0.681, 5.568, 14.594], [5.189, 5.026, 14.595], [-3.88, 5.823, 14.587], [0.528, 2.897, 14.811], [-5.604, 3.43, 14.777], [-6.911, 6.216, 14.807], [2.264, 5.327, 14.81], [4.014, 7.843, 14.788], [-2.538, 3.14, 14.786], [-1.935, 10.183, 16.723], [-0.62, 7.423, 16.729], [-3.657, 7.652, 16.73], [-7.315, 2.683, 16.861], [-2.338, 4.982, 16.872], [5.522, 6.752, 16.87], [-1.109, 2.08, 16.972], [2.371, 7.148, 16.972], [-5.397, 5.191, 16.967], [1.929, 1.83, 17.013], [0.643, 4.655, 17.023], [-4.165, 2.392, 16.979], [3.741, 4.346, 17.018], [2.519, 8.922, 19.162], [-3.95, 4.157, 19.163], [-7.021, 4.425, 19.174], [0.33, 1.05, 19.168], [-2.73, 1.329, 19.16], [-2.216, 6.681, 19.102], [-5.202, 6.936, 19.17], [2.116, 3.616, 19.224], [-0.967, 3.864, 19.187], [-0.514, 9.162, 19.098], [-3.484, 9.398, 19.092], [3.857, 6.14, 19.174], [0.755, 6.438, 19.184], [-5.592, 3.428, 21.436], [-3.806, 5.874, 21.422], [-6.834, 6.194, 21.428], [0.526, 2.848, 21.427], [-2.561, 3.101, 21.429], [-2.068, 8.39, 21.367], [5.298, 5.091, 21.375], [2.226, 5.408, 21.427], [-0.812, 5.608, 21.427], [-8.616, 3.707, 21.413], [7.074, 7.566, 21.378], [3.965, 7.894, 21.416], [0.934, 8.183, 21.428]]}, "structure_relaxed_in_r2scan": {"lattice_angstrom": [[8.341, 7.223, 0.0], [-10.426, 3.612, 0.0], [2.813, 0.948, 40.639]], "species": ["Au", "Au", "Au", "Au", "Au", "Au", "Au", "Au", "Au", "Au", "Au", "Au", "Au", "Au", "Au", "Au", "Au", "Au", "Au", "Au", "Au", "Au", "Au", "Au", "Au", "Au", "Cd", "Cd", "Cd", "Cd", "Cd", "Cd", "Cd", "S", "S", "S", "S", "S", "S", "S", "Cd", "Cd", "Cd", "Cd", "Cd", "Cd", "Cd", "S", "S", "S", "S", "S", "S", "S", "Cd", "Cd", "Cd", "Cd", "Cd", "Cd", "Cd", "S", "S", "S", "S", "S", "S", "S", "Cd", "Cd", "Cd", "Cd", "Cd", "Cd", "Cd", "S", "S", "S", "S", "S", "S", "S", "Cd", "Cd", "Cd", "Cd", "Cd", "Cd", "Cd", "S", "S", "S", "S", "S", "S", "S", "Cd", "Cd", "Cd", "Cd", "Cd", "Cd", "Cd", "S", "S", "S", "S", "S", "S", "S", "Cd", "Cd", "Cd", "Cd", "Cd", "Cd", "Cd", "S", "S", "S", "S", "S", "S", "S", "Cd", "Cd", "Cd", "Cd", "Cd", "Cd", "Cd", "S", "S", "S", "S", "S", "S", "S", "Au", "Au", "Au", "Au", "Au", "Au", "Au", "Au", "Au", "Au", "Au", "Au", "Au", "Au", "Au", "Au", "Au", "Au", "Au", "Au", "Au", "Au", "Au", "Au", "Au", "Au", "Au", "Au", "Au", "Au", "Au", "Au", "Au", "Au", "Au", "Au", "Au", "Au", "Au", "Au", "Au", "Au", "Au", "Au", "Au", "Au", "Au", "Au", "Au", "Au", "Au", "Au"], "cartesian_positions_angstrom": [[2.64, 5.934, -17.115], [5.734, 5.597, -17.116], [-6.53, 6.748, -17.106], [4.484, 8.376, -17.056], [0.853, 3.458, -17.067], [-3.476, 6.396, -17.035], [-0.491, 6.242, -16.998], [-0.78, 0.949, -17.012], [-2.158, 3.671, -17.009], [-1.675, 9.017, -16.99], [1.341, 8.668, -16.984], [-5.186, 3.865, -16.962], [-8.184, 4.226, -16.976], [4.102, 4.914, -14.883], [5.949, 7.281, -14.857], [1.089, 5.253, -14.863], [2.866, 7.626, -14.844], [-5.18, 5.769, -14.831], [-3.328, 8.192, -14.818], [2.308, 2.462, -14.828], [-3.702, 2.838, -14.712], [-2.057, 5.438, -14.696], [-0.669, 2.695, -14.704], [-0.309, 7.98, -14.701], [-9.788, 3.531, -14.694], [-6.804, 3.134, -14.677], [-4.064, 4.787, -12.481], [-2.078, 1.317, -12.418], [-0.098, 4.761, -12.425], [-8.328, 4.757, -12.366], [-2.033, 8.454, -12.347], [2.046, 8.484, -12.329], [4.182, 4.814, -12.125], [2.043, 3.593, -11.458], [4.181, 7.278, -11.452], [-4.121, 7.198, -11.443], [-0.022, 0.023, -11.43], [0.014, 7.191, -11.434], [-6.201, 3.661, -11.433], [-2.094, 3.623, -11.331], [2.083, 3.609, -8.911], [4.17, 7.24, -8.906], [-4.157, 7.23, -8.898], [-10.416, 3.62, -8.885], [-6.251, 3.619, -8.885], [0.001, 7.232, -8.888], [-2.082, 3.619, -8.795], [4.171, 4.823, -8.065], [2.087, 8.436, -8.048], [-8.335, 4.822, -8.046], [-2.08, 8.436, -8.045], [0.019, 4.828, -8.036], [-2.082, 1.195, -8.035], [-4.179, 4.831, -8.032], [-8.341, 4.816, -5.5], [4.17, 4.816, -5.5], [-4.17, 4.816, -5.5], [-2.085, 8.427, -5.5], [-2.085, 1.204, -5.5], [0.0, 4.816, -5.5], [2.085, 8.427, -5.5], [-6.256, 3.612, -4.666], [-4.17, 7.223, -4.666], [-2.085, 3.612, -4.666], [0.0, 7.223, -4.666], [0.0, 0.0, -4.666], [2.085, 3.612, -4.666], [4.17, 7.223, -4.666], [-6.256, 3.612, -2.112], [-4.17, 7.223, -2.112], [-2.085, 3.612, -2.112], [0.0, 7.223, -2.112], [0.0, 0.0, -2.112], [2.085, 3.612, -2.112], [4.17, 7.223, -2.112], [-8.341, 4.816, -1.277], [4.17, 4.816, -1.277], [-4.17, 4.816, -1.277], [-2.085, 8.427, -1.277], [-2.085, 1.204, -1.277], [0.0, 4.816, -1.277], [2.085, 8.427, -1.277], [-8.341, 4.816, 1.277], [4.17, 4.816, 1.277], [-4.17, 4.816, 1.277], [-2.085, 8.427, 1.277], [-2.085, 1.204, 1.277], [0.0, 4.816, 1.277], [2.085, 8.427, 1.277], [-6.256, 3.612, 2.112], [-4.17, 7.223, 2.112], [-2.085, 3.612, 2.112], [0.0, 7.223, 2.112], [0.0, 0.0, 2.112], [2.085, 3.612, 2.112], [4.17, 7.223, 2.112], [-6.256, 3.612, 4.666], [-4.17, 7.223, 4.666], [-2.085, 3.612, 4.666], [0.0, 7.223, 4.666], [0.0, 0.0, 4.666], [2.085, 3.612, 4.666], [4.17, 7.223, 4.666], [-8.341, 4.816, 5.5], [4.17, 4.816, 5.5], [-4.17, 4.816, 5.5], [-2.085, 8.427, 5.5], [-2.085, 1.204, 5.5], [0.0, 4.816, 5.5], [2.085, 8.427, 5.5], [-2.089, 8.426, 8.031], [-2.119, 1.203, 8.047], [2.098, 8.45, 8.048], [-4.16, 4.789, 8.047], [0.017, 4.75, 8.059], [-8.301, 4.863, 8.059], [4.102, 4.827, 8.059], [0.002, 7.2, 8.766], [0.01, 0.015, 8.77], [-4.195, 7.226, 8.769], [-6.246, 3.618, 8.912], [4.154, 7.229, 8.914], [-2.09, 3.596, 8.913], [2.081, 3.61, 9.027], [-0.022, 7.224, 11.283], [-2.098, 10.816, 11.286], [-4.169, 7.223, 11.286], [-6.244, 3.615, 11.482], [-2.1, 3.586, 11.482], [4.141, 7.231, 11.485], [2.076, 3.605, 11.66], [-2.095, 8.421, 12.11], [2.003, 8.405, 12.248], [-8.386, 4.724, 12.265], [-0.066, 4.879, 12.266], [-2.048, 1.148, 12.259], [4.251, 4.82, 12.27], [-4.16, 4.879, 12.26], [-2.064, 8.431, 14.515], [-8.582, 3.873, 14.607], [1.13, 8.159, 14.595], [-1.36, 0.491, 14.589], [-0.665, 5.513, 14.613], [5.136, 5.081, 14.605], [-3.874, 5.784, 14.591], [0.519, 2.873, 14.886], [-5.564, 3.402, 14.844], [-6.886, 6.232, 14.873], [2.244, 5.342, 14.894], [4.013, 7.875, 14.86], [-2.561, 3.123, 14.851], [-1.938, 10.182, 16.723], [-0.625, 7.422, 16.724], [-3.657, 7.643, 16.721], [-7.349, 2.693, 16.877], [-2.325, 4.996, 16.892], [5.537, 6.715, 16.892], [-1.114, 2.036, 17.013], [2.326, 7.172, 17.02], [-5.361, 5.202, 16.998], [1.956, 1.83, 17.053], [0.623, 4.648, 17.078], [-4.164, 2.383, 17.056], [3.758, 4.362, 17.063], [2.484, 8.945, 19.178], [-3.923, 4.157, 19.18], [-6.98, 4.432, 19.171], [0.345, 1.025, 19.173], [-2.734, 1.293, 19.181], [-2.214, 6.685, 19.101], [-5.162, 6.942, 19.181], [2.13, 3.621, 19.227], [-0.988, 3.827, 19.196], [-0.533, 9.161, 19.094], [-3.467, 9.379, 19.09], [3.841, 6.167, 19.177], [0.714, 6.457, 19.202], [-5.58, 3.446, 21.422], [-3.778, 5.869, 21.408], [-6.804, 6.213, 21.397], [0.542, 2.846, 21.387], [-2.558, 3.076, 21.417], [-2.068, 8.386, 21.352], [5.291, 5.116, 21.338], [2.203, 5.427, 21.389], [-0.827, 5.59, 21.396], [-8.589, 3.727, 21.381], [7.086, 7.55, 21.352], [3.932, 7.904, 21.395], [0.905, 8.206, 21.409]]}}, {"contact_face": "(111)", "contact_strains_percent": [-6.4, -6.4], "area_angstrom2": 45.2, "formula": "Au41Cd24S21", "electron_barrier_eV": -0.09, "hole_barrier_eV": 2.26, "interface_energy_J_per_m2": 0.16, "rough_electron_barrier_at_the_opposite_face_eV": 0.89, "k_mesh": [4, 4, 1], "largest_force_eV_per_angstrom": 0.086, "relaxation_settled": true, "thickest_mixed_layer_angstrom": 0.0, "contact_atoms": 41, "contact_atoms_over_3.6_angstrom_from_the_semiconductors": 26, "structure_from_the_learned_potential": {"lattice_angstrom": [[6.256, 3.612, 0.0], [-6.256, 3.612, 0.0], [-1.517, -0.613, 41.672]], "species": ["Au", "Au", "Au", "Au", "Au", "Au", "Au", "Au", "Au", "Au", "Au", "Au", "Au", "Au", "Cd", "Cd", "Cd", "S", "S", "S", "Cd", "Cd", "Cd", "S", "S", "S", "Cd", "Cd", "Cd", "S", "S", "S", "Cd", "Cd", "Cd", "S", "S", "S", "Cd", "Cd", "Cd", "S", "S", "S", "Cd", "Cd", "Cd", "S", "S", "S", "Cd", "Cd", "Cd", "S", "S", "S", "Cd", "Cd", "Cd", "Au", "Au", "Au", "Au", "Au", "Au", "Au", "Au", "Au", "Au", "Au", "Au", "Au", "Au", "Au", "Au", "Au", "Au", "Au", "Au", "Au", "Au", "Au", "Au", "Au", "Au", "Au"], "cartesian_positions_angstrom": [[2.081, 1.255, -17.687], [3.868, 3.316, -17.639], [-1.493, 4.351, -17.622], [0.293, 6.414, -17.647], [-0.598, 1.774, -17.637], [-3.285, 2.288, -17.662], [1.188, 3.839, -17.649], [-2.106, 1.24, -15.024], [2.368, 2.787, -14.947], [-3.002, 3.816, -14.958], [0.575, 0.728, -14.95], [1.471, 5.367, -14.883], [-0.318, 3.303, -14.884], [-1.211, 5.886, -14.862], [2.092, 1.215, -12.399], [0.006, 4.826, -12.334], [4.177, 4.822, -12.202], [2.078, 3.602, -11.43], [-2.089, 3.64, -11.432], [-6.225, 3.62, -11.429], [2.085, 3.615, -8.873], [-2.084, 3.624, -8.875], [-6.246, 3.618, -8.872], [4.173, 4.824, -8.056], [0.003, 4.823, -8.051], [-4.167, 4.823, -8.046], [-4.17, 4.816, -5.5], [-2.085, 1.204, -5.5], [0.0, 4.816, -5.5], [-2.085, 3.612, -4.666], [0.0, 0.0, -4.666], [2.085, 3.612, -4.666], [-2.085, 3.612, -2.112], [0.0, 0.0, -2.112], [2.085, 3.612, -2.112], [-4.17, 4.816, -1.277], [-2.085, 1.204, -1.277], [0.0, 4.816, -1.277], [-4.17, 4.816, 1.277], [-2.085, 1.204, 1.277], [0.0, 4.816, 1.277], [-2.085, 3.612, 2.112], [0.0, 0.0, 2.112], [2.085, 3.612, 2.112], [-2.085, 3.612, 4.666], [0.0, 0.0, 4.666], [2.085, 3.612, 4.666], [-4.17, 4.816, 5.5], [-2.085, 1.204, 5.5], [0.0, 4.816, 5.5], [-4.178, 4.809, 8.025], [4.163, 4.809, 8.024], [-0.006, 4.81, 8.041], [-2.096, 3.604, 8.878], [-0.008, 7.223, 8.882], [2.083, 3.604, 8.882], [-2.276, 3.494, 11.386], [-0.032, 0.201, 11.391], [2.249, 3.497, 11.391], [4.144, 4.807, 12.948], [-4.188, 4.797, 12.919], [1.412, 5.629, 13.095], [-0.021, 3.137, 13.094], [-1.458, 5.635, 13.095], [2.409, 3.38, 14.649], [-0.006, 0.399, 14.65], [-2.464, 3.412, 14.653], [1.433, 5.625, 16.109], [-0.036, 3.125, 16.114], [-1.463, 5.654, 16.116], [-4.19, 4.802, 16.333], [4.147, 4.804, 16.295], [2.649, 4.272, 18.696], [-1.807, 2.731, 18.713], [-4.492, 3.238, 18.76], [5.342, 3.75, 18.697], [-0.024, 4.789, 18.559], [-2.7, 5.305, 18.773], [0.867, 2.211, 18.767], [-3.306, 2.199, 21.386], [-1.515, 4.261, 21.349], [-4.199, 4.78, 21.38], [-0.627, 1.683, 21.381], [0.265, 6.323, 21.316], [3.842, 3.232, 21.385], [1.162, 3.753, 21.324]]}, "structure_relaxed_in_r2scan": {"lattice_angstrom": [[6.256, 3.612, 0.0], [-6.256, 3.612, 0.0], [-0.726, -1.593, 41.819]], "species": ["Au", "Au", "Au", "Au", "Au", "Au", "Au", "Au", "Au", "Au", "Au", "Au", "Au", "Au", "Cd", "Cd", "Cd", "S", "S", "S", "Cd", "Cd", "Cd", "S", "S", "S", "Cd", "Cd", "Cd", "S", "S", "S", "Cd", "Cd", "Cd", "S", "S", "S", "Cd", "Cd", "Cd", "S", "S", "S", "Cd", "Cd", "Cd", "S", "S", "S", "Cd", "Cd", "Cd", "S", "S", "S", "Cd", "Cd", "Cd", "Au", "Au", "Au", "Au", "Au", "Au", "Au", "Au", "Au", "Au", "Au", "Au", "Au", "Au", "Au", "Au", "Au", "Au", "Au", "Au", "Au", "Au", "Au", "Au", "Au", "Au", "Au"], "cartesian_positions_angstrom": [[2.153, 1.251, -17.916], [3.939, 3.314, -17.744], [-1.425, 4.354, -17.632], [0.364, 6.412, -17.851], [-0.516, 1.767, -17.606], [-3.214, 2.297, -17.619], [1.264, 3.836, -17.605], [-2.066, 1.128, -15.069], [2.408, 2.674, -14.949], [-2.972, 3.71, -14.87], [0.617, 0.62, -14.923], [1.505, 5.26, -14.86], [-0.282, 3.197, -14.844], [-1.172, 5.776, -14.854], [2.085, 1.178, -12.388], [0.01, 4.81, -12.348], [4.176, 4.81, -12.266], [2.086, 3.581, -11.429], [-2.08, 3.614, -11.415], [-6.245, 3.602, -11.41], [2.086, 3.603, -8.885], [-2.081, 3.612, -8.874], [-6.251, 3.61, -8.87], [4.168, 4.813, -8.042], [0.007, 4.812, -8.04], [-4.166, 4.812, -8.036], [-4.17, 4.816, -5.5], [-2.085, 1.204, -5.5], [0.0, 4.816, -5.5], [-2.085, 3.612, -4.666], [0.0, 0.0, -4.666], [2.085, 3.612, -4.666], [-2.085, 3.612, -2.112], [0.0, 0.0, -2.112], [2.085, 3.612, -2.112], [-4.17, 4.816, -1.277], [-2.085, 1.204, -1.277], [0.0, 4.816, -1.277], [-4.17, 4.816, 1.277], [-2.085, 1.204, 1.277], [0.0, 4.816, 1.277], [-2.085, 3.612, 2.112], [0.0, 0.0, 2.112], [2.085, 3.612, 2.112], [-2.085, 3.612, 4.666], [0.0, 0.0, 4.666], [2.085, 3.612, 4.666], [-4.17, 4.816, 5.5], [-2.085, 1.204, 5.5], [0.0, 4.816, 5.5], [-4.18, 4.828, 8.037], [4.167, 4.826, 8.035], [-0.006, 4.824, 8.057], [-2.102, 3.619, 8.886], [-0.007, 7.242, 8.894], [2.09, 3.622, 8.889], [-2.209, 3.521, 11.41], [-0.016, 0.236, 11.415], [2.17, 3.529, 11.413], [4.119, 4.81, 12.922], [-4.149, 4.818, 12.904], [1.4, 5.674, 13.106], [-0.022, 3.124, 13.136], [-1.435, 5.672, 13.094], [2.435, 3.389, 14.652], [-0.009, 0.487, 14.634], [-2.495, 3.389, 14.645], [1.433, 5.675, 16.03], [-0.043, 3.126, 16.034], [-1.484, 5.714, 16.014], [-4.182, 4.809, 16.307], [4.132, 4.826, 16.321], [2.634, 4.324, 18.712], [-1.814, 2.78, 18.675], [-4.503, 3.288, 18.696], [5.327, 3.802, 18.694], [-0.035, 4.834, 18.38], [-2.71, 5.36, 18.692], [0.856, 2.272, 18.719], [-3.386, 2.212, 21.361], [-1.595, 4.274, 21.234], [-4.283, 4.8, 21.32], [-0.706, 1.699, 21.545], [0.174, 6.342, 21.182], [3.763, 3.248, 21.489], [1.081, 3.769, 21.389]]}}], "notes_on_the_results": {"notes": ["at electron barriers under 0.18 eV the Fermi level is inside r²SCAN's own conduction band, whose electrons may hold the barrier up", "the search could add or remove atoms at the chemical potentials given, as if from a reservoir, and the interface energy includes what that gained; had the two crystals been their only source, with pure elements left over, the same cells would give 0.75 J/m², or less if those elements reacted in turn", "the calculated gap is 0.2 to 0.4 eV narrower than the measured one"]}, "run_times": ["structure search with the learned potential PET-MAD, 4 runs (86 to 190 atoms): 419 to 960 s each on 16 vCPUs (AMD EPYC, Intel Xeon).", "r²SCAN relaxation in our DFT code, 3 runs (86 to 164 atoms): 106 to 259 s each on 16 vCPUs (AMD EPYC).", "r²SCAN single point in our DFT code (164 atoms): 619 s on 60 vCPUs (AMD EPYC).", "r²SCAN single point in our DFT code, 2 runs (86 to 112 atoms): 93 to 191 s each on 16 vCPUs (AMD EPYC).", "r²SCAN relaxation in our DFT code (190 atoms): 253 s on 60 vCPUs (Intel Xeon).", "r²SCAN single point in our DFT code (190 atoms): 656 s on 60 vCPUs (Intel Xeon)."]}